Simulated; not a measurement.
{"formula": "Gd3RuO7", "space_group": "Cmcm", "property": "surface energy and band edges", "of": {"face": "(1 0 1)", "termination": "half a plane of O, with O at 0.51 Å and O at 0.80 Å beneath it as cut"}, "method": {"name": "r²SCAN on a slab, with HSE06 for the band edges that are marked so", "program": "dft", "known_error": "Magnets with a gap are untested, and on ten faces of other crystals ionisation energies were on average 0.8 eV too low in r²SCAN and 0.4 eV off in HSE06, and up to 1.7 and 1.1 too low."}, "notes": ["The slab was started in the crystal's magnetic order, and no other was tried at the face.", "The band edges are the crystal's own, and leave out the face's states in the gap.", "The moments are sizes, for each element's outermost atoms, however deep those lie. Each is within a sphere whose radius is about 0.4 of its atom's shortest bond, so a change in that bond at the face changes the value by that alone.", "The cut leaves half of one plane on each side, and a face that ends in a whole plane can have very different values.", "The cut breaks 14.8 Gd–O (2.33 to 2.52 Å) and 2.1 Ru–O (1.96 Å) bonds per nm², for the two new faces together.", "The slab's atoms weren't shaken in DFT, so any distortion that orders the orbitals at the face may have been missed. In our tests with a U on six faces whose ions have a choice of orbitals, shaking lowered two surface energies, by 12 and 23%.", "The slab is bare and stoichiometric. A learned potential (PET-OMat, with Tb for Gd) chose its cut and starting positions, from which r²SCAN relaxed it, with its middle held. A reconstruction may have been missed.", "The remaining notes are on the crystal's structure and ground state.", "r²SCAN can choose the wrong magnetic order, or give one to a crystal that really has none."], "caution": "Some of these results are doubtful; see the notes after them.", "values": {"surface_energy_J_per_m2": 1.18, "ionisation_energy_eV": 5.98, "electron_affinity_eV": 4.86, "ionisation_energy_hse06_eV": 6.92, "electron_affinity_hse06_eV": 4.64, "gap_at_face_eV": 0.42, "filled_surface_states_above_valence_top_eV": 0.69, "tensile_surface_stress_averaged_over_directions_N_per_m": 0.9, "outer_atoms_move_out_from_slab_middle_A": {"O": -0.16}, "moment_within_spheres_of_topmost_atoms_μB": {"Gd": 6.8, "Ru": 1.39}, "their_moment_within_spheres_in_the_crystal_μB": {"Gd": 6.83, "Ru": 1.57}}, "structure": {"cell": {"a": 10.631, "b": 7.301, "c": 7.422}, "sites": [["Gd", "4a", 0, 0, 0], ["Gd", "8g", 0.2235, 0.3006, 0.25], ["Ru", "4b", 0, 0.5, 0], ["O", "4c", 0, 0.4148, 0.25], ["O", "8g", 0.1322, 0.0249, 0.25], ["O", "16h", 0.1269, 0.3123, 0.5387]], "relaxed_in": "r²SCAN", "starting_structure": "a calculated one from the Materials Project", "slab": {"atoms": 132, "thickness_A": 18.3, "surface_cell": {"a": 7.3, "b": 12.97, "gamma": 90.0}}}, "ground_state": {"method": "r²SCAN", "program": "dft", "energy_above_hull_meV_per_atom": 0, "magnetic_order": "antiferromagnetic"}, "notes_on_the_results": {"notes": ["In HSE06 the crystal and the slab may have their open shells in different states, so its band edges are less sure.", "Another cut of this face, which the learned potential puts about as low or lower, wasn't calculated to the end or failed a check.", "The remaining notes are on the crystal's structure and ground state.", "Without a U, the gap in r²SCAN of a compound with moments on an open d shell can be several times too narrow.", "The ground state leaves out spin–orbit coupling, which is strong on Ru, and can change or remove the moments, and with them the order and any gap."]}, "run_times": {"this_property": ["The learned potential PET-OMat, first guess at the structure, which DFT may not use (44 atoms): 9 s on 4 vCPUs (AMD EPYC).", "The learned potential PET-OMat, screening and relaxations of candidate slabs, 4 runs: from 2.0 min (at most 96 atoms, 1 face) to 11 min (at most 196 atoms, 7 faces) on 16 vCPUs, summing to 24 min.", "r²SCAN single point, 15 runs (spin-polarised): from 47 s (44 atoms, 24 k-points) to 53 min (132 atoms, 6 k-points, cell with vacuum) on 16 vCPUs, summing to 4.4 h.", "r²SCAN single point, 4 runs (132 atoms, 12 k-points, spin-polarised, cell with vacuum): 21 to 29 min each on 32 vCPUs (AMD EPYC), summing to 1.8 h.", "r²SCAN relaxation in a fixed cell, 5 runs (6 k-points, spin-polarised, cell with vacuum): from 56 min (88 atoms, 10 steps) to 6.3 h (132 atoms, 10 steps) on 16 vCPUs, summing to 11 h.", "r²SCAN relaxation in a fixed cell, 3 runs (132 atoms, spin-polarised, cell with vacuum): from 1.7 h (12 k-points, 10 steps) to 2.7 h (8 k-points, 14 steps) on 32 vCPUs (AMD EPYC), summing to 6.5 h.", "r²SCAN single point with band energies, 4 runs (132 atoms, 12 k-points, spin-polarised, cell with vacuum): from 41 min (bands at 14 k-points) to 1.8 h (bands at 17 k-points) on 32 vCPUs (AMD EPYC), summing to 5.0 h.", "r²SCAN single point with band energies (44 atoms, 18 k-points, bands at 1 k-point, spin-polarised): 53 s on 16 vCPUs (AMD EPYC).", "HSE06 single point with band energies, 2 runs (44 atoms, 18 k-points, bands at 2 k-points, spin-polarised): 8.9 to 15 min each on 32 vCPUs (AMD EPYC).", "PBEsol+U single point (44 atoms, 4 k-points, spin-polarised): 50 s on 4 vCPUs (AMD EPYC).", "HSE06 single point, 5 runs (spin-polarised): from 6.6 min (44 atoms, 18 k-points) to 7.1 h (88 atoms, 6 k-points, cell with vacuum) on 32 vCPUs, summing to 21 h.", "Together these used 1370 vCPU-hours.", "These runs were for 4 cuts of its faces together."]}}